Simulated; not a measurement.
{"formula": "CaBr2", "space_group": "Pnnm", "property": "infrared spectrum", "method": {"name": "r²SCAN+rVV10, from the harmonic vibrations at Γ and the Born charges, with the response to a field in r²SCAN", "program": "dft", "known_error": "In our tests of r²SCAN on 200 measured infrared and Raman lines of 41 crystals, half of the frequencies were within 1.6% and nine in ten within 7%, soft ones worst, but no intensity was compared with a measurement."}, "notes": ["By symmetry, the optical modes are 2Ag + 2B1g + B2g + B3g, seen in Raman spectra alone; B1u + 3B2u + 3B3u, seen in infrared spectra alone; and 2Au, seen in neither.", "Only a few kinds of bond are examined in naming a mode's motion, so it may also stretch others.", "The lines are at their harmonic, transverse frequencies. Stability away from Γ wasn't calculated. Intensities are areas, averaged over directions and for a mole of the formula as it's written. A relative one has the largest as 100, and is null where symmetry forbids the line. Brackets give the direction of the field that is absorbed. Only the main shares of the kinetic energy are given.", "The remaining notes are on the crystal's structure and ground state.", "A real form can lie above another if it is made at high pressure or temperature. DFT can also misrank two forms, as r²SCAN puts rutile above anatase, and hcp Co above bcc.", "The gap of a halide in r²SCAN+rVV10 is typically 25 to 35% too narrow, by our tests."], "caution": "Some of these results are doubtful; see the notes after them.", "values": {"infrared_active_lines": 7, "strongest_line_cm-1": 191, "its_intensity_km_per_mol": 193, "total_intensity_km_per_mol": 533, "highest_polar_longitudinal_frequency_cm-1": 262, "lines": [{"frequency_cm-1": 45, "symmetry": "Ag", "relative_intensity": null, "raman_active": true, "kinetic_energy": "Br 100%"}, {"frequency_cm-1": 51, "symmetry": "B2u (∥ b)", "relative_intensity": 5, "raman_active": false, "kinetic_energy": "Br 83%, Ca 17%"}, {"frequency_cm-1": 54, "symmetry": "Au", "relative_intensity": null, "raman_active": false, "kinetic_energy": "Br 76%, Ca 24%"}, {"frequency_cm-1": 65, "symmetry": "B3u (∥ a)", "relative_intensity": 7, "raman_active": false, "kinetic_energy": "Br 81%, Ca 19%"}, {"frequency_cm-1": 77, "symmetry": "B1g", "relative_intensity": null, "raman_active": true, "kinetic_energy": "Br 100%"}, {"frequency_cm-1": 99, "symmetry": "B3g", "relative_intensity": null, "raman_active": true, "kinetic_energy": "Br 100%"}, {"frequency_cm-1": 100, "symmetry": "B2g", "relative_intensity": null, "raman_active": true, "kinetic_energy": "Br 100%"}, {"frequency_cm-1": 132, "symmetry": "Ag", "relative_intensity": null, "raman_active": true, "kinetic_energy": "Br 100%"}, {"frequency_cm-1": 158, "symmetry": "B1g", "relative_intensity": null, "raman_active": true, "kinetic_energy": "Br 100%"}, {"frequency_cm-1": 184, "symmetry": "B2u (∥ b)", "relative_intensity": 83, "raman_active": false, "kinetic_energy": "Ca 70%, Br 30%", "motion": "stretches Ca–Br"}, {"frequency_cm-1": 186, "symmetry": "B3u (∥ a)", "relative_intensity": 56, "raman_active": false, "kinetic_energy": "Ca 71%, Br 29%", "motion": "stretches Ca–Br"}, {"frequency_cm-1": 191, "symmetry": "B1u (∥ c)", "relative_intensity": 100, "raman_active": false, "kinetic_energy": "Ca 80%, Br 20%", "motion": "stretches Ca–Br"}, {"frequency_cm-1": 191, "symmetry": "Au", "relative_intensity": null, "raman_active": false, "kinetic_energy": "Ca 76%, Br 24%", "motion": "stretches Ca–Br"}, {"frequency_cm-1": 209, "symmetry": "B3u (∥ a)", "relative_intensity": 22, "raman_active": false, "kinetic_energy": "Ca 90%", "motion": "stretches Ca–Br"}, {"frequency_cm-1": 216, "symmetry": "B2u (∥ b)", "relative_intensity": 4, "raman_active": false, "kinetic_energy": "Ca 93%", "motion": "stretches Ca–Br"}]}, "structure": {"cell": {"a": 6.497, "b": 6.896, "c": 4.299}, "sites": [["Ca", "2a", 0, 0, 0], ["Br", "4g", 0.2562, 0.3432, 0]], "relaxed_in": "r²SCAN+rVV10", "starting_structure": "a measured one from the Crystallography Open Database"}, "ground_state": {"method": "r²SCAN+rVV10", "program": "dft", "energy_above_hull_meV_per_atom": 6, "magnetic_order": "none"}, "notes_on_the_results": {"notes": ["The second strongest line, at 184 cm⁻¹, is 83% as strong as the strongest, so a small error could make them change places.", "The Born charges, as means over directions and each element's atoms, are 2.38 for Ca and −1.19 for Br. A line's dipole needn't follow from the mean Born charges, since their principal values run from −1.69 to −0.61 for Br.", "The remaining notes are on the crystal's structure and ground state.", "The crystal lies 6 meV per atom above another structure of this formula, one from Alexandria in space group R-3m."]}, "run_times": {"this_property": ["r²SCAN+rVV10 finite-difference Γ-point phonons with their ground state (6 atoms, 48 k-points): 12 s on 16 vCPUs (AMD EPYC).", "r²SCAN DFPT permittivity and Born charges with their ground state (6 atoms, 48 k-points, further k-points of its own for the field's response): 16 s on 4 vCPUs (AMD EPYC).", "Together these used 4.3 vCPU-minutes."]}}